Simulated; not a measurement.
{"material": "Rh(111) on Ga₂O₃(0001) (corundum structure)", "family": "metal films on oxides and halides", "design": {"metal": "Rh(111)", "substrate": "alpha-Ga2O3(0001)"}, "interface": "Rh(111) on Ga₂O₃(0001) (corundum structure)", "metal_structure": "fcc", "model": "A clean film on a clean face, at 0 K. It is strained to a common cell with at least six of its atoms to a layer, and never to a smaller one or a multiple of that, even where the two lattices match, so it usually meets the face at many different sites. The work of adhesion is the work to part them, or twice the metal's surface energy if that is less. The contact angle follows from it by the Young–Dupré equation.", "method": "r²SCAN+rVV10 with PAW at 450 eV, in the DFT code. The learned potential PET-MAD searched for the face's reconstruction and the film's placing, and DFT relaxed the lowest that it found, with the ceramic's lower half held and the film's outer layers rigid. There is no dipole correction. Each material's crystal and surface energy, and an insulator's band edges, were calculated once beforehand, and aren't among this design's timed runs.", "check_against_measurements": {"summary": "The work of adhesion was compared with published wetting, mostly read at second hand (Harding 1970, Ogino 1973, Li 1992, Gladkikh 2015, and others). Nearly all is of liquid drops, whose works were divided by 0.78, the median ratio of the liquids' measured tensions to the calculated surface energies. On 46 pairs, changes were 0.73 J/m² off, against 0.84 for predicting none, but changes of substrate alone were no better than predicting none, and Fe, Co and Ni on silica came out about 1 J/m² too low. So the least change is supported only for a change of metal. A single contact angle, fitted to all pairs, does better, at 0.60. Pairs that reacted in the laboratory were left out, though some are allowed here, such as Ti on MgO. The angle was not scored, and the height and the barrier are unchecked. Three pairs that were found later, on Y₂O₃ and BaTiO₃, were missed by 0.4 to 0.6 J/m², and leave those figures nearly as they are. Only 16 of the listed crystals were compared, so the rest are unchecked, as are films of Sb, Bi and compounds.", "properties": {"work of adhesion": {"bar": "missed, with an error in a change of 0.73 J/m² where at most 0.45 was allowed, and 73% of signs right where 80% were needed", "least_change_taken_as_resolved": "0.8 J/m²"}}, "failed": {"a work of adhesion's change between two substrates": "an error in a change of 0.68 J/m², against a bar of 0.45 and 0.60 for predicting no change"}}, "known_limit": "The work to part is the strained film's, while the metal's surface energy is the unstrained one. The contact angle, the cap on the work of adhesion and any interface energy therefore mix the two, and may be biased where the strain changes the film's area by over 5%, as it does in this cell. The size of that bias wasn't calculated.", "work_of_adhesion_J_per_m2": 1.57, "work_to_part_J_per_m2": 1.57, "work_to_part_before_sides_relax_J_per_m2": 2.1, "work_to_part_by_PET_MAD_J_per_m2": 1.1, "given_back_as_sides_relax_J_per_m2": {"film": 0.15, "ceramic": 0.39}, "contact_angle_degrees": 114, "metal_surface_energy_J_per_m2": 2.67, "ceramic_surface_energy_mean_of_both_faces_J_per_m2": 1.48, "first_layer_above_highest_ceramic_atom_angstrom": 2.01, "first_layer_to_nearest_ceramic_atom": {"Rh–Ga": {"least_angstrom": 2.34, "mean_angstrom": 2.76, "film_atoms": 13, "film_atoms_near_the_least": 7, "near_means_within_angstrom": 0.35}, "Rh–O": {"least_angstrom": 2.35, "mean_angstrom": 2.67, "film_atoms": 13, "film_atoms_near_the_least": 6, "near_means_within_angstrom": 0.35}}, "in_the_top_angstrom_of_a_cell_of_the_bare_face": "2 Ga and 3 O", "area_angstrom2": 85.7, "film_principal_strains": [0.0301, 0.0301], "angle_as_laid_between_film_shortest_in_plane_bond_and_face_shortest_repeat_degrees": 13.9, "k_mesh": [3, 3, 1], "electron_barrier_with_HSE06_edges_eV": 1.87, "ceramic_HSE06_gap_on_its_mesh_eV": 4.76, "barrier_range_over_the_middle_atoms_eV": 0.34, "barrier_definition": "The bulk's HSE06 conduction edge, lined up on the electrostatic potential at the slab's middle atoms, less the slab's r²SCAN+rVV10 Fermi level. The range is the span of those atoms' line-ups. That span is between single sites of a thin, relaxed slab, and isn't the mean's error. In 173 test designs the innermost atoms alone moved the mean by at most about 0.25 eV.", "bulk_HSE06_and_r2SCAN_edges_seconds_on_16_CPUs": 32, "structure_relaxed_by_PET_MAD": {"cell_angstrom": [[9.949, 0.0, 0.0], [-4.974, 8.616, 0.0], [0.0, 0.0, 26.833]], "elements": ["Ga", "Ga", "Ga", "Ga", "O", "O", "O", "O", "O", "O", "O", "O", "O", "O", "O", "O", "Ga", "Ga", "Ga", "Ga", "Ga", "Ga", "Ga", "Ga", "O", "O", "O", "O", "O", "O", "O", "O", "O", "O", "O", "O", "Ga", "Ga", "Ga", "Ga", "Ga", "Ga", "Ga", "Ga", "O", "O", "O", "O", "O", "O", "O", "O", "O", "O", "O", "O", "Ga", "Ga", "Ga", "Ga", "Ga", "Ga", "Ga", "Ga", "O", "O", "O", "O", "O", "O", "O", "O", "O", "O", "O", "O", "Ga", "Ga", "Ga", "Ga", "Rh", "Rh", "Rh", "Rh", "Rh", "Rh", "Rh", "Rh", "Rh", "Rh", "Rh", "Rh", "Rh", "Rh", "Rh", "Rh", "Rh", "Rh", "Rh", "Rh", "Rh", "Rh", "Rh", "Rh", "Rh", "Rh", "Rh", "Rh", "Rh", "Rh", "Rh", "Rh", "Rh", "Rh", "Rh", "Rh", "Rh", "Rh", "Rh", "Rh", "Rh", "Rh", "Rh", "Rh", "Rh", "Rh", "Rh", "Rh", "Rh", "Rh", "Rh", "Rh"], "positions_angstrom": [[-0.002, 2.869, 5.5], [-2.49, 7.177, 5.5], [4.972, 2.869, 5.5], [2.485, 7.177, 5.5], [4.035, 1.371, 5.609], [1.548, 5.679, 5.609], [9.01, 1.371, 5.609], [6.523, 5.679, 5.609], [1.764, 2.808, 5.609], [-0.723, 7.116, 5.609], [6.739, 2.808, 5.609], [4.252, 7.116, 5.609], [1.656, 0.123, 5.609], [-0.831, 4.431, 5.609], [6.63, 0.123, 5.609], [4.143, 4.431, 5.609], [4.973, 8.614, 6.5], [7.46, 4.306, 6.5], [-0.002, 8.614, 6.5], [2.485, 4.306, 6.5], [2.486, 1.434, 6.855], [-0.002, 5.742, 6.855], [7.46, 1.434, 6.855], [4.973, 5.742, 6.855], [3.435, 0.001, 7.846], [0.948, 4.309, 7.846], [8.409, 0.001, 7.846], [5.922, 4.309, 7.846], [8.228, 2.973, 7.846], [5.741, 7.281, 7.846], [3.254, 2.973, 7.846], [0.767, 7.281, 7.846], [0.77, 1.33, 7.846], [-1.717, 5.638, 7.846], [5.744, 1.33, 7.846], [3.257, 5.638, 7.846], [-0.0, 2.872, 8.686], [-2.487, 7.18, 8.686], [4.974, 2.872, 8.686], [2.487, 7.18, 8.686], [0.012, -0.001, 9.262], [-2.493, 4.32, 9.262], [4.966, -0.01, 9.262], [2.486, 4.308, 9.252], [1.538, 2.869, 10.116], [-0.96, 7.172, 10.17], [6.496, 2.885, 10.103], [4.044, 7.174, 10.113], [-0.773, 4.224, 10.113], [-3.243, 8.509, 10.171], [4.207, 4.206, 10.116], [1.716, 8.492, 10.103], [-0.75, 1.55, 10.102], [-3.261, 5.865, 10.17], [4.191, 1.53, 10.113], [1.715, 5.851, 10.118], [2.5, 1.445, 11.086], [-0.002, 5.732, 11.086], [7.462, 1.438, 11.038], [4.961, 5.751, 11.083], [0.003, 2.873, 11.428], [-2.489, 7.183, 11.514], [4.975, 2.877, 11.429], [2.484, 7.18, 11.428], [0.984, 1.54, 12.407], [-1.612, 5.79, 12.479], [5.922, 1.493, 12.281], [3.426, 5.833, 12.345], [3.257, 0.021, 12.48], [0.701, 4.361, 12.344], [8.183, 0.077, 12.28], [5.64, 4.394, 12.405], [3.338, 2.738, 12.35], [0.84, 6.996, 12.413], [8.281, 2.744, 12.283], [5.82, 7.124, 12.491], [4.931, 8.701, 12.838], [7.416, 4.235, 12.837], [0.091, 8.616, 12.838], [2.487, 4.312, 12.744], [8.47, 8.371, 14.811], [5.934, 7.475, 14.811], [3.244, 6.954, 14.893], [10.579, 6.357, 14.821], [6.625, 10.308, 14.823], [3.942, 9.632, 14.966], [11.328, 9.019, 14.967], [4.803, 12.28, 14.893], [2.13, 11.544, 14.968], [9.357, 10.962, 14.892], [7.976, 5.723, 14.811], [0.204, 13.526, 14.824], [7.457, 12.937, 15.099], [10.089, 7.881, 16.985], [7.458, 7.196, 17.008], [4.802, 6.478, 16.983], [12.031, 5.915, 17.055], [8.163, 9.854, 16.985], [5.548, 9.133, 16.984], [2.891, 8.462, 17.05], [6.279, 11.797, 17.055], [3.67, 11.221, 17.049], [0.888, 10.516, 17.048], [4.433, 13.87, 16.984], [1.762, 13.19, 16.984], [9.037, 12.49, 17.054], [11.668, 7.415, 19.146], [8.989, 6.753, 19.146], [6.311, 6.09, 19.146], [3.632, 5.427, 19.146], [9.755, 9.404, 19.146], [7.076, 8.741, 19.146], [4.397, 8.078, 19.146], [7.841, 11.392, 19.146], [5.163, 10.729, 19.146], [2.484, 10.066, 19.146], [5.928, 13.38, 19.146], [3.25, 12.718, 19.146], [0.571, 12.055, 19.146], [8.607, 8.299, 21.333], [5.928, 7.636, 21.333], [3.25, 6.974, 21.333], [10.52, 6.311, 21.333], [6.693, 10.288, 21.333], [4.015, 9.625, 21.333], [11.285, 8.962, 21.333], [4.78, 12.276, 21.333], [2.102, 11.613, 21.333], [9.372, 10.95, 21.333], [7.841, 5.648, 21.333], [0.188, 13.601, 21.333], [7.459, 12.939, 21.333]]}, "structure_relaxed_by_DFT": {"cell_angstrom": [[9.949, 0.0, 0.0], [-4.974, 8.616, 0.0], [0.0, 0.0, 26.833]], "elements": ["Ga", "Ga", "Ga", "Ga", "O", "O", "O", "O", "O", "O", "O", "O", "O", "O", "O", "O", "Ga", "Ga", "Ga", "Ga", "Ga", "Ga", "Ga", "Ga", "O", "O", "O", "O", "O", "O", "O", "O", "O", "O", "O", "O", "Ga", "Ga", "Ga", "Ga", "Ga", "Ga", "Ga", "Ga", "O", "O", "O", "O", "O", "O", "O", "O", "O", "O", "O", "O", "Ga", "Ga", "Ga", "Ga", "Ga", "Ga", "Ga", "Ga", "O", "O", "O", "O", "O", "O", "O", "O", "O", "O", "O", "O", "Ga", "Ga", "Ga", "Ga", "Rh", "Rh", "Rh", "Rh", "Rh", "Rh", "Rh", "Rh", "Rh", "Rh", "Rh", "Rh", "Rh", "Rh", "Rh", "Rh", "Rh", "Rh", "Rh", "Rh", "Rh", "Rh", "Rh", "Rh", "Rh", "Rh", "Rh", "Rh", "Rh", "Rh", "Rh", "Rh", "Rh", "Rh", "Rh", "Rh", "Rh", "Rh", "Rh", "Rh", "Rh", "Rh", "Rh", "Rh", "Rh", "Rh", "Rh", "Rh", "Rh", "Rh", "Rh", "Rh"], "positions_angstrom": [[-0.002, 2.869, 5.5], [-2.49, 7.177, 5.5], [4.972, 2.869, 5.5], [2.485, 7.177, 5.5], [4.035, 1.371, 5.609], [1.548, 5.679, 5.609], [9.01, 1.371, 5.609], [6.523, 5.679, 5.609], [1.764, 2.808, 5.609], [-0.723, 7.116, 5.609], [6.739, 2.808, 5.609], [4.252, 7.116, 5.609], [1.656, 0.123, 5.609], [-0.831, 4.431, 5.609], [6.63, 0.123, 5.609], [4.143, 4.431, 5.609], [4.973, 8.614, 6.5], [7.46, 4.306, 6.5], [-0.002, 8.614, 6.5], [2.485, 4.306, 6.5], [2.486, 1.434, 6.855], [-0.002, 5.742, 6.855], [7.46, 1.434, 6.855], [4.973, 5.742, 6.855], [3.435, 0.001, 7.846], [0.948, 4.309, 7.846], [8.409, 0.001, 7.846], [5.922, 4.309, 7.846], [8.228, 2.973, 7.846], [5.741, 7.281, 7.846], [3.254, 2.973, 7.846], [0.767, 7.281, 7.846], [0.77, 1.33, 7.846], [-1.717, 5.638, 7.846], [5.744, 1.33, 7.846], [3.257, 5.638, 7.846], [0.0, 2.872, 8.686], [-2.487, 7.18, 8.686], [4.974, 2.872, 8.686], [2.487, 7.18, 8.686], [0.015, -0.005, 9.263], [-2.491, 4.323, 9.263], [4.963, -0.01, 9.263], [2.487, 4.308, 9.258], [1.546, 2.863, 10.105], [-0.96, 7.163, 10.142], [6.495, 2.886, 10.078], [4.039, 7.17, 10.085], [-0.767, 4.221, 10.086], [-3.236, 8.512, 10.142], [4.21, 4.214, 10.103], [1.714, 8.489, 10.078], [-0.748, 1.548, 10.079], [-3.267, 5.867, 10.142], [4.19, 1.533, 10.087], [1.705, 5.846, 10.104], [2.514, 1.437, 11.085], [-0.014, 5.721, 11.085], [7.462, 1.436, 11.016], [4.96, 5.766, 11.082], [0.012, 2.86, 11.408], [-2.489, 7.182, 11.475], [4.98, 2.889, 11.408], [2.47, 7.176, 11.407], [0.999, 1.53, 12.384], [-1.618, 5.785, 12.43], [5.922, 1.495, 12.233], [3.42, 5.844, 12.322], [3.262, 0.018, 12.431], [0.689, 4.347, 12.328], [8.18, 0.072, 12.232], [5.64, 4.41, 12.379], [3.353, 2.733, 12.328], [0.824, 6.987, 12.383], [8.282, 2.741, 12.232], [5.817, 7.129, 12.433], [4.92, 8.698, 12.821], [7.42, 4.225, 12.819], [0.094, 8.621, 12.82], [2.487, 4.309, 12.729], [8.463, 8.368, 14.757], [5.939, 7.469, 14.759], [3.265, 6.928, 14.823], [10.586, 6.358, 14.753], [6.618, 10.314, 14.753], [3.941, 9.648, 14.905], [11.346, 9.012, 14.905], [4.814, 12.308, 14.819], [2.117, 11.534, 14.909], [9.326, 10.957, 14.82], [7.977, 5.73, 14.758], [0.2, 13.516, 14.755], [7.459, 12.936, 15.066], [10.104, 7.876, 16.93], [7.46, 7.192, 16.945], [4.793, 6.488, 16.927], [12.025, 5.928, 16.992], [8.183, 9.853, 16.926], [5.545, 9.14, 16.931], [2.891, 8.462, 16.992], [6.272, 11.777, 16.992], [3.671, 11.218, 16.992], [0.892, 10.513, 16.992], [4.428, 13.85, 16.926], [1.755, 13.176, 16.931], [9.056, 12.486, 16.992], [11.669, 7.413, 19.064], [8.99, 6.75, 19.064], [6.312, 6.088, 19.064], [3.633, 5.425, 19.064], [9.756, 9.401, 19.064], [7.077, 8.739, 19.064], [4.398, 8.076, 19.064], [7.842, 11.39, 19.064], [5.164, 10.727, 19.064], [2.485, 10.064, 19.064], [5.929, 13.378, 19.064], [3.25, 12.715, 19.064], [0.572, 12.052, 19.064], [8.608, 8.297, 21.252], [5.929, 7.634, 21.252], [3.25, 6.971, 21.252], [10.521, 6.308, 21.252], [6.694, 10.285, 21.252], [4.016, 9.622, 21.252], [11.286, 8.96, 21.252], [4.781, 12.274, 21.252], [2.102, 11.611, 21.252], [9.373, 10.948, 21.252], [7.842, 5.646, 21.252], [0.189, 13.599, 21.252], [7.46, 12.936, 21.252]]}, "notes_on_the_results": {"warnings": ["The ceramic's top, from which the height is taken, is at its highest Ga, and 0.38 Å above the bare face's. Of the atoms in its outer 1 Å, 4 of 8 Ga have risen by 0.29 to 0.38 Å and 3 of 12 O have sunk by 0.11 Å. The rest have kept their heights within 0.1 Å."]}, "run_times": ["search of a film's placings with PET-MAD (132 atoms): 69 s on 16 vCPUs (AMD EPYC).", "r²SCAN+rVV10 relaxation of a slab, 5 runs (52 to 132 atoms): 70 to 350 s each on 16 vCPUs (AMD EPYC, Intel Xeon).", "r²SCAN+rVV10 levels of a slab (132 atoms): 129 s on 16 vCPUs (Intel Xeon)."]}